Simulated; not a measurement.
{"material": "amorphous Al₂O₃ on monolayer MoTe₂", "family": "amorphous insulators on monolayer channels", "design": {"channel": "MoTe2", "host": "Al", "guest": null, "share": 0.2, "nitrogen": 0}, "what": "one periodic stack of amorphous Al₂O₃ and monolayer MoTe₂, with two interfaces", "formula": "Al68Mo12H8O106Te24", "method": "A stack is periodic, with one perfect trigonal prismatic sheet of 12 formula units between the two faces of a film of the insulator. The film was melted and quenched alone by the learned potential PET-MAD, with every mass set to 25 u, and four hydrogens on each face, which extra anions balance (two H₂O in an oxide). Restraints kept it within 21 Å, the anions apart, and each hydrogen on an anion near its face. That potential, with D3's dispersion, laid the sheet on the film and set the stack's height. Then r²SCAN+rVV10 relaxed its atoms for up to about eight steps at Γ, and r²SCAN at one other k-point lined up the sheet and the film's middle by the potentials at their atoms. The insulator's edges are medians over 6 cells of the glass alone, which PET-MAD quenched and r²SCAN relaxed. They are from PBE0 with 1/ε∞ of exact exchange, in one snapshot of PET-MAD's zero-point and 300 K vibrations. The sheet is cut from the 2H crystal, as r²SCAN+rVV10 relaxes that. Its edges are the free sheet's in HSE06, each moved as spin–orbit coupling moves r²SCAN's. The code is our DFT code, but for the crystal, the spin–orbit shifts and the glass's ε∞, which are VASP's.", "check_against_measurements": {"summary": "This method failed its check, against 20 barriers for holes by photoemission on MoS₂ and WS₂ of one or more layers. A change of insulator was 1.31 eV off (root mean square), where 0.5 was allowed and predicting no change gives 1.28. The values were 1.0 eV off, and the worst, one each of TiO₂ and ZnO, 2.5 eV. Three changes of channel on silica were 0.95 eV off, against 0.57. Six conduction edges by internal photoemission were from 0.4 eV too low to 1.4 eV too high. These figures are from before hydrogen was tethered to the anions in the melt. The channel's gap, which the barrier for electrons subtracts, is unchecked, as are the density, the permittivity and the bonds.", "properties": {}}, "caveats": ["The barriers rest on the dipoles of the film's faces, which the potential and the assumed amount of hydrogen set, and the standard errors leave that out. The potential feels no long-range field, and nothing keeps a film unpolarised. So a stack's barriers are for the film's middle, between faces whose own can differ by 2 eV. An insulator that is grown on a sheet may meet it quite differently, and its screening of the sheet's gap isn't included.", "A stack has a gap if r²SCAN gives it over 0.3 eV at its one k-point. The others are averaged in, and the mean is unsound if they are the majority.", "By our own rule, a cell is partly crystallised if its cations' strongest Bragg peak is over half a perfect crystal's. Glassy ones have 0.15 to 0.4 of it, and some lie between.", "The hybrid's gaps of these glasses can miss those of real films by about 2 eV either way. Silica's is 9.9 eV against a measured 8.9 (Afanas'ev and Stesmans, 2000).", "The quick quench leaves defects in some films, such as molecules of water, or silicon with under four anions."], "this_stack": {"electron_barrier_ev": 1.628, "hole_barrier_ev": 4.249, "r2scan_gap_at_one_k_point_ev": 1.486}, "mean_of_all_stacks": {"electron_barrier_ev": 1.482, "hole_barrier_ev": 4.395, "percent_with_a_gap": 100.0}, "partly_crystallised": false, "strongest_bragg_peak_of_the_cations": 0.178, "closest_pair_across_without_hydrogen": {"atoms": "Te–O", "angstrom": 3.12}, "hydrogens_on_no_anion": 0, "oxygens_with_two_or_more_hydrogens": 0, "quench_ps": 14.4, "structure_from_learned_potential": {"lattice_angstrom": [[12.271, 0.0, 0.0], [-6.135, 10.627, 0.0], [0.0, 0.0, 25.219]], "sites_fractional": [["Mo", 0.1517, 0.6597, 0.0601], ["Te", 0.8157, 0.3258, 0.9891], ["Te", 0.8169, 0.3238, 0.1312], ["Mo", 0.3167, 0.9926, 0.0586], ["Te", 0.9823, 0.6615, 0.9923], ["Te", 0.9847, 0.6603, 0.132], ["Mo", 0.1509, 0.1587, 0.0575], ["Te", 0.8164, 0.8244, 0.9883], ["Te", 0.8156, 0.8261, 0.1316], ["Mo", 0.3167, 0.4913, 0.0585], ["Te", 0.9826, 0.1588, 0.9873], ["Te", 0.9837, 0.1576, 0.1286], ["Mo", 0.4829, 0.8255, 0.059], ["Te", 0.1517, 0.4926, 0.988], ["Te", 0.1487, 0.4913, 0.1298], ["Mo", 0.4846, 0.3256, 0.0585], ["Te", 0.149, 0.9908, 0.9872], ["Te", 0.1523, 0.9948, 0.1307], ["Mo", 0.6503, 0.6583, 0.0599], ["Te", 0.3186, 0.327, 0.9864], ["Te", 0.3167, 0.3225, 0.1287], ["Mo", 0.8157, 0.9911, 0.0588], ["Te", 0.4842, 0.6583, 0.9881], ["Te", 0.4813, 0.658, 0.1299], ["Mo", 0.6496, 0.1581, 0.0596], ["Te", 0.3161, 0.8243, 0.9878], ["Te", 0.3174, 0.8277, 0.1306], ["Mo", 0.8156, 0.4914, 0.0613], ["Te", 0.4846, 0.1589, 0.9873], ["Te", 0.4827, 0.1583, 0.1302], ["Mo", 0.9837, 0.8288, 0.061], ["Te", 0.6521, 0.4929, 0.9884], ["Te", 0.6483, 0.4906, 0.1316], ["Mo", 0.9834, 0.3256, 0.0586], ["Te", 0.6496, 0.9918, 0.9877], ["Te", 0.6497, 0.9912, 0.1305], ["Al", 0.9775, 0.8601, 0.6185], ["O", 0.0308, 0.5097, 0.5068], ["O", 0.0296, 0.9889, 0.3038], ["Al", 0.8859, 0.5224, 0.633], ["O", 0.3144, 0.1213, 0.4275], ["O", 0.2193, 0.4871, 0.7799], ["O", 0.0107, 0.0045, 0.8326], ["O", 0.376, 0.7517, 0.7862], ["O", 0.2639, 0.53, 0.5173], ["O", 0.4816, 0.3365, 0.6154], ["Al", 0.8584, 0.9224, 0.5494], ["O", 0.6964, 0.5715, 0.2696], ["Al", 0.112, 0.1705, 0.5973], ["O", 0.0647, 0.6532, 0.3051], ["Al", 0.0934, 0.9346, 0.8094], ["O", 0.6581, 0.0204, 0.5001], ["O", 0.1793, 0.4566, 0.618], ["O", 0.0771, 0.4279, 0.3165], ["Al", 0.7956, 0.6181, 0.5235], ["O", 0.5251, 0.2934, 0.4896], ["Al", 0.7329, 0.349, 0.405], ["O", 0.939, 0.674, 0.4797], ["O", 0.6033, 0.6156, 0.3592], ["O", 0.0087, 0.925, 0.4627], ["Al", 0.4923, 0.0051, 0.6461], ["O", 0.2, 0.8756, 0.8375], ["O", 0.7654, 0.836, 0.3012], ["O", 0.1911, 0.1382, 0.6542], ["Al", 0.0217, 0.3644, 0.6494], ["O", 0.159, 0.7251, 0.7479], ["O", 0.5918, 0.2903, 0.2886], ["Al", 0.2534, 0.3681, 0.7633], ["Al", 0.9788, 0.484, 0.3315], ["Al", 0.3421, 0.2793, 0.6566], ["O", 0.2609, 0.7167, 0.4516], ["Al", 0.6065, 0.3041, 0.6184], ["Al", 0.0493, 0.3784, 0.7583], ["Al", 0.4732, 0.9019, 0.3352], ["Al", 0.0416, 0.7452, 0.713], ["O", 0.2895, 0.4508, 0.2381], ["O", 0.8043, 0.4073, 0.4686], ["O", 0.6965, 0.5777, 0.4565], ["Al", 0.3261, 0.5227, 0.6557], ["Al", 0.7387, 0.5092, 0.7147], ["Al", 0.369, 0.6089, 0.2637], ["O", 0.664, 0.3703, 0.7523], ["O", 0.7278, 0.469, 0.3666], ["O", 0.1865, 0.8966, 0.4799], ["Al", 0.9508, 0.5462, 0.4584], ["Al", 0.5964, 0.8943, 0.5487], ["O", 0.7529, 0.7606, 0.82], ["O", 0.5892, 0.7355, 0.6934], ["O", 0.6422, 0.5169, 0.5503], ["O", 0.7637, 0.9974, 0.6838], ["O", 0.4004, 0.3703, 0.396], ["O", 0.3266, 0.7536, 0.3364], ["O", 0.4821, 0.1878, 0.7989], ["O", 0.3294, 0.1469, 0.3277], ["O", 0.889, 0.1178, 0.3238], ["Al", 0.2647, 0.9804, 0.3193], ["O", 0.338, 0.9376, 0.6286], ["O", 0.2852, 0.6733, 0.2377], ["Al", 0.2031, 0.8168, 0.603], ["O", 0.4949, 0.7596, 0.5169], ["Al", 0.6319, 0.7126, 0.7628], ["O", 0.8525, 0.3325, 0.3716], ["Al", 0.7184, 0.8428, 0.654], ["O", 0.1148, 0.1001, 0.4039], ["Al", 0.1166, 0.0317, 0.7044], ["Al", 0.0264, 0.8258, 0.508], ["Al", 0.3069, 0.8647, 0.486], ["O", 0.0732, 0.8838, 0.6774], ["O", 0.5203, 0.9314, 0.7006], ["O", 0.0927, 0.2584, 0.7784], ["Al", 0.4926, 0.4666, 0.5786], ["O", 0.6013, 0.9102, 0.3032], ["O", 0.7164, 0.6248, 0.7453], ["Al", 0.3387, 0.6032, 0.823], ["O", 0.6167, 0.8543, 0.7729], ["O", 0.4128, 0.232, 0.7101], ["O", 0.8448, 0.5614, 0.8205], ["O", 0.2525, 0.7648, 0.5458], ["O", 0.9342, 0.3717, 0.8005], ["O", 0.8874, 0.7297, 0.3625], ["O", 0.3384, 0.6601, 0.6868], ["O", 0.8339, 0.8032, 0.6495], ["O", 0.3676, 0.5205, 0.8731], ["O", 0.0773, 0.8316, 0.5761], ["O", 0.9902, 0.7961, 0.774], ["Al", 0.8664, 0.1977, 0.3788], ["O", 0.408, 0.6087, 0.4243], ["Al", 0.4224, 0.6061, 0.495], ["O", 0.5861, 0.0098, 0.5906], ["Al", 0.9763, 0.0986, 0.7915], ["O", 0.66, 0.1422, 0.7541], ["O", 0.0925, 0.2555, 0.5346], ["O", 0.0078, 0.2093, 0.6311], ["Al", 0.4922, 0.1835, 0.3331], ["O", 0.2382, 0.8825, 0.2669], ["O", 0.0812, 0.4815, 0.7029], ["O", 0.5347, 0.7024, 0.263], ["O", 0.8287, 0.0993, 0.7928], ["Al", 0.9503, 0.1966, 0.5006], ["Al", 0.8807, 0.4515, 0.8419], ["Al", 0.0417, 0.1352, 0.3057], ["O", 0.273, 0.3078, 0.5916], ["O", 0.4822, 0.5931, 0.7875], ["Al", 0.7469, 0.9634, 0.3386], ["O", 0.996, 0.5103, 0.8904], ["O", 0.9996, 0.0044, 0.5884], ["O", 0.9259, 0.4079, 0.6133], ["O", 0.4933, 0.8637, 0.4028], ["Al", 0.033, 0.7246, 0.3596], ["O", 0.7203, 0.438, 0.6522], ["O", 0.9878, 0.0501, 0.7242], ["O", 0.1832, 0.2616, 0.3332], ["O", 0.3074, 0.3909, 0.6962], ["Al", 0.2718, 0.2185, 0.3785], ["O", 0.4326, 0.0178, 0.333], ["O", 0.4505, 0.0106, 0.4682], ["Al", 0.6144, 0.3374, 0.8216], ["Al", 0.4745, 0.7787, 0.7262], ["Al", 0.4563, 0.4714, 0.8369], ["Al", 0.2194, 0.7359, 0.2792], ["O", 0.2258, 0.6518, 0.8565], ["Al", 0.6734, 0.002, 0.7413], ["O", 0.6851, 0.2765, 0.5661], ["O", 0.444, 0.4772, 0.5093], ["O", 0.4406, 0.5556, 0.6095], ["Al", 0.1906, 0.6193, 0.5109], ["Al", 0.5632, 0.4464, 0.4861], ["Al", 0.7051, 0.4454, 0.2945], ["Al", 0.9022, 0.8736, 0.3374], ["Al", 0.6527, 0.6761, 0.2917], ["Al", 0.2437, 0.7614, 0.8072], ["Al", 0.861, 0.3962, 0.5437], ["Al", 0.9188, 0.1232, 0.6861], ["O", 0.852, 0.4456, 0.28], ["O", 0.5624, 0.1704, 0.6617], ["O", 0.1515, 0.8862, 0.3715], ["O", 0.9596, 0.1944, 0.431], ["O", 0.9983, 0.5811, 0.3932], ["Al", 0.4604, 0.1626, 0.4513], ["O", 0.7095, 0.0657, 0.3895], ["O", 0.3428, 0.3229, 0.8013], ["O", 0.7326, 0.303, 0.8445], ["O", 0.5695, 0.4331, 0.8519], ["Al", 0.1872, 0.3869, 0.2981], ["O", 0.0723, 0.2424, 0.2509], ["O", 0.844, 0.9342, 0.3888], ["Al", 0.3569, 0.7118, 0.4005], ["O", 0.852, 0.2424, 0.5307], ["Al", 0.4361, 0.5177, 0.3755], ["Al", 0.2173, 0.3993, 0.5595], ["Al", 0.835, 0.6854, 0.7961], ["O", 0.1175, 0.6945, 0.6496], ["Al", 0.3527, 0.1954, 0.7742], ["O", 0.8868, 0.0303, 0.4997], ["O", 0.7156, 0.8835, 0.5833], ["Al", 0.6907, 0.1414, 0.5488], ["Al", 0.5878, 0.0008, 0.438], ["Al", 0.187, 0.6399, 0.696], ["Al", 0.16, 0.9877, 0.4292], ["Al", 0.7901, 0.2239, 0.7967], ["O", 0.2044, 0.0523, 0.7649], ["Al", 0.7332, 0.6081, 0.3889], ["O", 0.9045, 0.6008, 0.6965], ["O", 0.5762, 0.2154, 0.398], ["O", 0.339, 0.5271, 0.3261], ["O", 0.8651, 0.783, 0.5421], ["O", 0.8646, 0.5454, 0.5654], ["Al", 0.5594, 0.2102, 0.7305], ["O", 0.9317, 0.2636, 0.7097], ["Al", 0.9621, 0.0334, 0.4352], ["H", 0.9988, 0.2435, 0.2384], ["H", 0.8251, 0.3626, 0.2661], ["H", 0.5659, 0.7996, 0.2759], ["H", 0.2452, 0.4309, 0.2048], ["H", 0.7867, 0.8401, 0.838], ["H", 0.1438, 0.5905, 0.8727], ["H", 0.9931, 0.5733, 0.9123], ["H", 0.2302, 0.8985, 0.8735]]}, "structure_after_r2scan": {"lattice_angstrom": [[12.271, 0.0, 0.0], [-6.135, 10.627, 0.0], [0.0, 0.0, 25.219]], "sites_fractional": [["Mo", 0.1439, 0.6533, 0.0574], ["Te", 0.801, 0.3199, 0.9848], ["Te", 0.8019, 0.3176, 0.1301], ["Mo", 0.2929, 0.9788, 0.0562], ["Te", 0.9674, 0.6567, 0.9932], ["Te", 0.9691, 0.6553, 0.1263], ["Mo", 0.1429, 0.1517, 0.0549], ["Te", 0.8005, 0.8186, 0.984], ["Te", 0.8002, 0.8205, 0.1308], ["Mo", 0.2955, 0.4775, 0.0565], ["Te", 0.9664, 0.1515, 0.9874], ["Te", 0.9675, 0.1506, 0.1229], ["Mo", 0.4676, 0.828, 0.0568], ["Te", 0.1377, 0.4854, 0.9846], ["Te", 0.1336, 0.4845, 0.1289], ["Mo", 0.4696, 0.3263, 0.0557], ["Te", 0.1341, 0.985, 0.9829], ["Te", 0.1367, 0.9894, 0.1302], ["Mo", 0.6435, 0.6527, 0.0576], ["Te", 0.3035, 0.3203, 0.9824], ["Te", 0.3021, 0.3149, 0.1276], ["Mo", 0.7911, 0.9765, 0.0562], ["Te", 0.4697, 0.6536, 0.9887], ["Te", 0.4675, 0.6527, 0.1244], ["Mo", 0.642, 0.1516, 0.0569], ["Te", 0.3005, 0.8192, 0.9839], ["Te", 0.3016, 0.8218, 0.1297], ["Mo", 0.7931, 0.4777, 0.0585], ["Te", 0.4688, 0.1522, 0.9877], ["Te", 0.4679, 0.152, 0.1249], ["Mo", 0.9683, 0.8321, 0.0581], ["Te", 0.6376, 0.4876, 0.9843], ["Te", 0.6328, 0.4841, 0.1305], ["Mo", 0.9679, 0.3262, 0.0561], ["Te", 0.6335, 0.9858, 0.9834], ["Te", 0.6338, 0.9852, 0.13], ["Al", 0.9805, 0.8616, 0.619], ["O", 0.0345, 0.5113, 0.5075], ["O", 0.0331, 0.9896, 0.3039], ["Al", 0.8873, 0.5226, 0.6335], ["O", 0.3184, 0.1233, 0.4284], ["O", 0.2197, 0.4869, 0.7802], ["O", 0.0123, 0.0054, 0.8339], ["O", 0.3768, 0.7519, 0.787], ["O", 0.2677, 0.5317, 0.5186], ["O", 0.4847, 0.3391, 0.617], ["Al", 0.8616, 0.924, 0.5495], ["O", 0.703, 0.5728, 0.2707], ["Al", 0.1132, 0.1712, 0.598], ["O", 0.0711, 0.6548, 0.3062], ["Al", 0.0954, 0.9356, 0.8113], ["O", 0.6608, 0.0224, 0.5013], ["O", 0.1821, 0.4566, 0.6192], ["O", 0.0836, 0.4297, 0.3173], ["Al", 0.7991, 0.6196, 0.524], ["O", 0.5273, 0.2942, 0.4914], ["Al", 0.738, 0.3506, 0.4054], ["O", 0.9428, 0.6757, 0.4805], ["O", 0.6074, 0.6165, 0.3595], ["O", 0.0144, 0.9297, 0.4645], ["Al", 0.4952, 0.0065, 0.6469], ["O", 0.2016, 0.8764, 0.8384], ["O", 0.7696, 0.8365, 0.3023], ["O", 0.1912, 0.1394, 0.6559], ["Al", 0.0239, 0.3652, 0.6502], ["O", 0.161, 0.7263, 0.749], ["O", 0.5975, 0.2919, 0.2904], ["Al", 0.2543, 0.3682, 0.764], ["Al", 0.9854, 0.486, 0.3322], ["Al", 0.3435, 0.2792, 0.6574], ["O", 0.2649, 0.7179, 0.4525], ["Al", 0.6088, 0.3051, 0.6196], ["Al", 0.05, 0.3786, 0.7589], ["Al", 0.4791, 0.9042, 0.3358], ["Al", 0.0445, 0.7472, 0.7138], ["O", 0.2907, 0.4528, 0.2365], ["O", 0.808, 0.4094, 0.4694], ["O", 0.7003, 0.5786, 0.457], ["Al", 0.3287, 0.5235, 0.6569], ["Al", 0.7429, 0.5093, 0.7165], ["Al", 0.3737, 0.6096, 0.2619], ["O", 0.663, 0.3689, 0.7525], ["O", 0.7341, 0.4711, 0.3673], ["O", 0.1902, 0.8979, 0.4806], ["Al", 0.9549, 0.5483, 0.4591], ["Al", 0.599, 0.8952, 0.5493], ["O", 0.7513, 0.7585, 0.82], ["O", 0.5903, 0.7367, 0.6931], ["O", 0.6457, 0.5192, 0.5511], ["O", 0.7648, 0.9981, 0.6847], ["O", 0.4045, 0.3716, 0.3962], ["O", 0.3315, 0.7564, 0.3375], ["O", 0.483, 0.1868, 0.7995], ["O", 0.3342, 0.1484, 0.3284], ["O", 0.8937, 0.1191, 0.3243], ["Al", 0.2699, 0.9822, 0.3203], ["O", 0.3414, 0.9413, 0.6288], ["O", 0.2929, 0.6785, 0.2382], ["Al", 0.2069, 0.8192, 0.6037], ["O", 0.4988, 0.7602, 0.5171], ["Al", 0.6324, 0.7114, 0.7623], ["O", 0.8585, 0.3349, 0.3727], ["Al", 0.7206, 0.8442, 0.6544], ["O", 0.1191, 0.102, 0.4041], ["Al", 0.117, 0.0323, 0.7059], ["Al", 0.0305, 0.8278, 0.5087], ["Al", 0.3106, 0.8662, 0.4866], ["O", 0.0755, 0.8853, 0.6783], ["O", 0.5209, 0.9321, 0.7017], ["O", 0.0934, 0.2584, 0.779], ["Al", 0.4966, 0.4688, 0.5794], ["O", 0.6078, 0.9151, 0.3043], ["O", 0.7187, 0.6266, 0.7442], ["Al", 0.3374, 0.6029, 0.8237], ["O", 0.6183, 0.854, 0.773], ["O", 0.4123, 0.23, 0.7108], ["O", 0.8423, 0.5578, 0.8159], ["O", 0.2559, 0.7666, 0.5465], ["O", 0.9358, 0.3708, 0.8022], ["O", 0.8922, 0.7312, 0.3635], ["O", 0.3401, 0.6606, 0.6878], ["O", 0.8377, 0.8071, 0.6502], ["O", 0.3694, 0.5212, 0.8727], ["O", 0.0807, 0.8333, 0.5768], ["O", 0.9921, 0.798, 0.7749], ["Al", 0.8719, 0.1997, 0.379], ["O", 0.4106, 0.6091, 0.4242], ["Al", 0.4253, 0.6065, 0.4951], ["O", 0.5897, 0.0106, 0.5919], ["Al", 0.977, 0.0988, 0.7932], ["O", 0.6618, 0.1425, 0.7552], ["O", 0.0952, 0.2577, 0.5354], ["O", 0.0081, 0.2093, 0.6316], ["Al", 0.497, 0.185, 0.3343], ["O", 0.2426, 0.8844, 0.2681], ["O", 0.0818, 0.4829, 0.7038], ["O", 0.541, 0.7016, 0.2612], ["O", 0.8291, 0.0992, 0.794], ["Al", 0.9538, 0.1989, 0.5009], ["Al", 0.8812, 0.4529, 0.8417], ["Al", 0.0458, 0.1361, 0.3052], ["O", 0.2747, 0.3064, 0.5923], ["O", 0.4824, 0.5921, 0.7863], ["Al", 0.7513, 0.9651, 0.3391], ["O", 0.9953, 0.5227, 0.8899], ["O", 0.0031, 0.0054, 0.5883], ["O", 0.929, 0.4094, 0.6138], ["O", 0.4986, 0.8653, 0.4039], ["Al", 0.0382, 0.7264, 0.3601], ["O", 0.7236, 0.4381, 0.6535], ["O", 0.9879, 0.0501, 0.7255], ["O", 0.1879, 0.2626, 0.3326], ["O", 0.3099, 0.3916, 0.6969], ["Al", 0.276, 0.2199, 0.3784], ["O", 0.4371, 0.0194, 0.3347], ["O", 0.454, 0.0116, 0.4685], ["Al", 0.615, 0.3372, 0.8219], ["Al", 0.4758, 0.7792, 0.7274], ["Al", 0.4581, 0.4727, 0.8366], ["Al", 0.2254, 0.7385, 0.2798], ["O", 0.2257, 0.6512, 0.8568], ["Al", 0.6751, 0.0026, 0.7424], ["O", 0.6881, 0.2774, 0.5676], ["O", 0.4476, 0.4785, 0.5099], ["O", 0.4406, 0.555, 0.6096], ["Al", 0.1946, 0.6209, 0.5119], ["Al", 0.5668, 0.4474, 0.4867], ["Al", 0.7115, 0.4464, 0.2951], ["Al", 0.9068, 0.8753, 0.3382], ["Al", 0.6589, 0.6772, 0.292], ["Al", 0.2453, 0.7627, 0.8084], ["Al", 0.8636, 0.3971, 0.5442], ["Al", 0.9201, 0.1238, 0.6869], ["O", 0.859, 0.4488, 0.2812], ["O", 0.5645, 0.1712, 0.6627], ["O", 0.156, 0.8879, 0.3726], ["O", 0.9651, 0.1969, 0.4314], ["O", 0.0025, 0.5824, 0.3939], ["Al", 0.464, 0.164, 0.4525], ["O", 0.7156, 0.0689, 0.3912], ["O", 0.3437, 0.3228, 0.8018], ["O", 0.7337, 0.3037, 0.8447], ["O", 0.5715, 0.4347, 0.8513], ["Al", 0.1914, 0.3871, 0.2968], ["O", 0.0781, 0.2426, 0.2507], ["O", 0.8487, 0.936, 0.3895], ["Al", 0.3614, 0.7145, 0.4013], ["O", 0.8542, 0.2436, 0.531], ["Al", 0.4398, 0.5188, 0.3751], ["Al", 0.2214, 0.4005, 0.5606], ["Al", 0.8358, 0.6869, 0.7957], ["O", 0.1226, 0.6981, 0.6506], ["Al", 0.3538, 0.1952, 0.7752], ["O", 0.89, 0.0327, 0.5002], ["O", 0.7186, 0.8847, 0.5837], ["Al", 0.6939, 0.1426, 0.5502], ["Al", 0.5926, 0.0031, 0.4386], ["Al", 0.189, 0.6409, 0.6972], ["Al", 0.1642, 0.99, 0.4301], ["Al", 0.7906, 0.2234, 0.7987], ["O", 0.205, 0.0525, 0.7661], ["Al", 0.7376, 0.6092, 0.3893], ["O", 0.908, 0.6031, 0.6966], ["O", 0.5808, 0.2177, 0.3995], ["O", 0.3459, 0.5278, 0.3243], ["O", 0.8676, 0.7841, 0.5426], ["O", 0.8665, 0.5458, 0.566], ["Al", 0.5595, 0.2089, 0.7315], ["O", 0.9336, 0.2647, 0.7101], ["Al", 0.9667, 0.0363, 0.4357], ["H", 0.0095, 0.2393, 0.2311], ["H", 0.8408, 0.3739, 0.2617], ["H", 0.5704, 0.7941, 0.2719], ["H", 0.2471, 0.4307, 0.203], ["H", 0.7796, 0.8334, 0.8409], ["H", 0.1431, 0.5942, 0.8737], ["H", 0.9889, 0.586, 0.9105], ["H", 0.2293, 0.8962, 0.875]]}, "definitions": "The barrier for holes is the channel's valence edge less the insulator's, and that for electrons is the insulator's conduction edge less the channel's. By our own rule, the glass's valence edge passes over one filled level for every 20 anions, which in oxides usually puts it 0.2 to 0.7 eV under the highest, and with nitrogen can put it further. Its conduction edge passes over up to as many empty levels that are spread over fewer than ten atoms.", "run_times": ["r²SCAN and HSE06 on the channel in our DFT code, 2 runs (3 to 12 atoms): 17 to 235 s each on 16 vCPUs (AMD EPYC, Intel Xeon).", "melt, quench and vibrations of the glass with PET-MAD, 6 runs (125 atoms): 1,840 to 2,189 s each on 4 vCPUs (Intel Xeon).", "r²SCAN relaxation of the glass in our DFT code, 6 runs (125 atoms): 111 to 282 s each on 16 vCPUs (AMD EPYC, Intel Xeon).", "levels of the glass in our DFT code, once with HSE06 and twice with dielectric-dependent PBE0, 6 runs (125 atoms): 141 to 354 s each on 16 vCPUs (AMD EPYC, Intel Xeon).", "melt and quench of the film with PET-MAD, 16 runs (182 atoms): 1,233 to 3,356 s each on 4 vCPUs (AMD EPYC, Intel Xeon).", "relaxation of the sheet on the film with PET-MAD and D3, 16 runs (218 atoms): 474 to 2,019 s each on 4 vCPUs (AMD EPYC, Intel Xeon).", "r²SCAN+rVV10 relaxation of the stack in our DFT code, 16 runs (218 atoms): 85 to 176 s each on 16 vCPUs (AMD EPYC, Intel Xeon)."]}